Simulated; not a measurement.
{"formula": "Ge", "space_group": "Fd-3m", "property": "surface energy and band edges", "of": {"face": "(1 0 0)", "termination": "Ge, with Ge at 1.42 Å beneath it as cut"}, "method": {"name": "r²SCAN on a slab, with HSE06 for the band edges that are marked so", "program": "dft", "known_error": "In our tests on ten faces, ionisation energies were on average 0.4 eV off in HSE06 and 0.8 in r²SCAN, and up to 1.1 and 1.7 too low (MgO), and seven faces' affinities 0.3 and 0.4 eV off on average, and up to 0.9 and 1.2; the surface energy is untested."}, "notes": ["The band edges are the crystal's own, and leave out the face's states in the gap.", "The cut breaks 12.4 Ge–Ge (2.46 Å) bonds per nm², for the two new faces together.", "The slab is bare and stoichiometric. A learned potential (PET-OMat) chose its cut and starting positions, from which r²SCAN relaxed it, with its middle held. A reconstruction may have been missed."], "caution": "Some of these results are doubtful; see the notes after them.", "structure": {"origin_choice": 2, "cell": {"a": 5.673}, "sites": [["Ge", "8a", 0.125, 0.125, 0.125]], "relaxed_in": "r²SCAN", "starting_structure": "a measured one from the Crystallography Open Database", "slab": {"atoms": 32, "thickness_A": 22.7, "surface_cell": {"a": 4.01, "b": 8.02, "gamma": 90.0}}}, "values": {"surface_energy_J_per_m2": 1.1, "ionisation_energy_eV": 4.58, "electron_affinity_eV": 4.21, "ionisation_energy_hse06_eV": 4.71, "electron_affinity_hse06_eV": 3.94, "gap_at_face_eV": 0.1, "empty_surface_states_below_conduction_bottom_eV": 0.27, "tensile_surface_stress_averaged_over_directions_N_per_m": 0.4, "outer_atoms_move_out_from_slab_middle_A": {"Ge": {"least": -0.57, "greatest": 0.2}}}, "measured": ["The measured ionisation energy is 4.8 eV, on the (111) face (quoted by Chen and Pasquarello, Physical Review B, 2014).", "A measured value depends on the face, and on how clean and flat the surface was.", "Measured on Ge (diamond structure, Fd-3m): electron affinity 4 eV (298 K).", "Measured on Ge (diamond, Fd-3m): electron affinity 4.13 eV (298 K).", "Measured on Ge (Fd-3m): electron affinity 4.13 eV (300 K).", "Measured on Ge (Fd-3m): ionisation energy 4.81 eV (single crystal, cleaved surface, p-type sample, before annealing, photoelectric threshold).", "Measured on Ge (Fd-3m): ionisation energy 4.9 eV (sum of gap and electron affinity).", "Measured on Ge (Fd-3m): surface energy 1.06 J/m² ({111} implied)."], "ground_state": {"method": "r²SCAN", "program": "dft", "energy_above_hull_meV_per_atom": 0, "magnetic_order": "none"}, "notes_on_the_results": {"notes": ["Relaxing forms new Ge–Ge bonds of 2.47 Å in place of severed ones, and doubles the face's cell.", "It moves Ge atoms by up to 1.3 Å, so the values are of a face that has rearranged, and may no longer end as it was cut.", "The remaining notes are on the crystal's structure and ground state.", "In r²SCAN, a gap as narrow as this crystal's is often half the real one, or less."]}, "run_times": {"this_property": ["The learned potential PET-OMat, screening and relaxations of candidate slabs, 3 runs (at most 128 atoms): from 19 s (1 face) to 48 s (7 faces) on 16 vCPUs, summing to 1.7 min.", "r²SCAN relaxation in a fixed cell, 10 runs (cell with vacuum): from 9 s (10 atoms, 81 k-points, 3 steps) to 18 min (44 atoms, 36 k-points, 6 steps) on 16 vCPUs (AMD EPYC), summing to 37 min.", "r²SCAN relaxation in a fixed cell (10 atoms, 36 k-points, cell with vacuum, 3 steps): 19 s on 4 vCPUs (AMD EPYC).", "r²SCAN single point, 8 runs: from 14 s (14 atoms, 196 k-points, cell with vacuum) to 3.8 min (44 atoms, 70 k-points, cell with vacuum) on 16 vCPUs, summing to 8.8 min.", "r²SCAN single point, 8 runs: from 7 s (10 atoms, 25 k-points, cell with vacuum) to 2.5 min (32 atoms, 10 k-points, cell with vacuum) on 4 vCPUs (AMD EPYC), summing to 5.6 min.", "r²SCAN single point with band energies (32 atoms, 28 k-points, bands at 26 k-points, cell with vacuum): 3.1 min on 16 vCPUs (AMD EPYC).", "r²SCAN single point with band energies (2 atoms, 7×7×7 k-mesh, bands at 1 k-point): 1 s on 4 vCPUs (AMD EPYC).", "HSE06 single point with band energies (2 atoms, 7×7×7 k-mesh, bands at 3 k-points): 10 s on 16 vCPUs (Intel Xeon).", "HSE06 single point, 4 runs (cell with vacuum): from 32 s (10 atoms, 25 k-points) to 30 min (32 atoms, 10 k-points) on 16 vCPUs (AMD EPYC), summing to 45 min.", "Together these used 26 vCPU-hours.", "These runs were for 4 cuts of its faces together."]}}